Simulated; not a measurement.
{"formula": "C4H14F6N2O6P2U2", "space_group": "P2_1/c", "property": "electric field gradients and quadrupole couplings", "method": {"name": "r²SCAN+rVV10", "program": "dft", "known_error": "In our tests on 74 crystals, none a known magnet or with a U, 83 quadrupole couplings lay typically 10% from the measured ones, but small ones can be far off, and in four salts with nearly degenerate d orbitals Fe's Mössbauer splittings were mostly 1.6 to 3 times too large."}, "notes": ["The gradients are for atoms at rest. Vzz is the tensor's principal value of largest size. A coupling is the size of eQVzz/h, for the isotope's tabulated quadrupole moment Q (Stone, IAEA, INDC(NDS)-0833, 2021). A site's number counts its element's sites in the structure's order.", "Spin–orbit coupling is left out, which can move the gradients at and beside U. In our tests it moved some heavy elements' by next to nothing, and Bi's in Bi₂Se₃ by over half.", "The gradients are those of the magnetic state, whose order, uneven filling of the orbitals or slight distortion can give a site a gradient or an asymmetry that the structure's symmetry forbids. Where it makes a site's atoms differ, the largest is given. An NQR line leaves out the hyperfine field of that order, which would split it.", "Our tests had no ²H, and no ¹⁴N in a molecule. Where water or a CH₃, NH₃ or NH₄ group turns, a measured coupling is an average, and can be far smaller.", "The remaining notes are on the crystal's structure and ground state.", "A partly filled 5f shell has several states in r²SCAN, and a calculation can end in one that is up to 0.1 eV per atom above the lowest, with another gap and another ranking of the magnetic orders.", "The ground state's moments on uranium are the spins alone, without the orbital moments that spin–orbit coupling brings. The real moments on uranium, and their order, may be quite different, or they may vanish.", "r²SCAN puts the filled 5f levels of uranium too high and the empty ones too low, so the real gap may be much wider than r²SCAN's.", "With spin–orbit coupling a gap in r²SCAN+rVV10 is usually too narrow, so it needn't be nearer the real one than the gap without.", "r²SCAN+rVV10 can choose the wrong magnetic order, or give one to a crystal that really has none."], "caution": "Some of these results are doubtful; see the notes after them.", "structure": {"cell": {"a": 7.277, "b": 10.672, "c": 9.162, "beta": 103.76}, "sites": [["N", "4e", 0.0465, 0.1277, 0.0408], ["H", "4e", 0.0211, 0.5928, 0.6907], ["H", "4e", 0.0209, 0.6389, 0.3721], ["H", "4e", 0.1138, 0.2098, 0.0236], ["H", "4e", 0.1987, 0.6726, 0.6263], ["H", "4e", 0.2643, 0.02, -0.0078], ["H", "4e", 0.2882, 0.0514, 0.1871], ["H", "4e", 0.541, 0.1825, 1.0284], ["U", "4e", 0.2738, 0.0026, 0.5897], ["C", "4e", 0.0955, 0.597, 0.6009], ["C", "4e", 0.1901, 0.0258, 0.0824], ["P", "4e", 0.427, 0.2384, 0.8996], ["O", "4e", 0.2701, 0.1893, 0.4502], ["O", "4e", 0.3421, 0.1318, 0.7936], ["O", "4e", 0.4491, 0.6766, 0.1694], ["F", "4e", 0.0325, 0.6035, 0.9353], ["F", "4e", 0.1396, 0.5952, 0.2457], ["F", "4e", 0.403, 0.5619, 0.8898]], "relaxed_in": "r²SCAN+rVV10", "starting_structure": "a measured one from the Crystallography Open Database"}, "values": {"sites": {"N": {"Vzz_1e21_V_per_m2": -2.48, "asymmetry": 0.89, "Vzz_axis": "at 35° to the line to its nearest atom, an H", "isotope": "14N", "quadrupole_coupling_size_MHz": 1.22, "highest_NQR_line_MHz": 1.19}, "H1": {"Vzz_1e21_V_per_m2": 2.63, "asymmetry": 0.07, "isotope": "2H", "quadrupole_coupling_size_MHz": 0.182, "highest_NQR_line_MHz": 0.14}, "H2": {"Vzz_1e21_V_per_m2": 2.46, "asymmetry": 0.04, "isotope": "2H", "quadrupole_coupling_size_MHz": 0.17, "highest_NQR_line_MHz": 0.13}, "H3": {"Vzz_1e21_V_per_m2": 2.6, "asymmetry": 0.04, "isotope": "2H", "quadrupole_coupling_size_MHz": 0.18, "highest_NQR_line_MHz": 0.137}, "H4": {"Vzz_1e21_V_per_m2": 2.64, "asymmetry": 0.06, "isotope": "2H", "quadrupole_coupling_size_MHz": 0.183, "highest_NQR_line_MHz": 0.14}, "H5": {"Vzz_1e21_V_per_m2": 2.6, "asymmetry": 0.07, "isotope": "2H", "quadrupole_coupling_size_MHz": 0.18, "highest_NQR_line_MHz": 0.138}, "H6": {"Vzz_1e21_V_per_m2": 2.67, "asymmetry": 0.08, "isotope": "2H", "quadrupole_coupling_size_MHz": 0.185, "highest_NQR_line_MHz": 0.142}, "H7": {"Vzz_1e21_V_per_m2": 1.64, "asymmetry": 0.02, "isotope": "2H", "quadrupole_coupling_size_MHz": 0.113, "highest_NQR_line_MHz": 0.086}, "U": {"Vzz_1e21_V_per_m2": null}, "C1": {"Vzz_1e21_V_per_m2": 3.84, "asymmetry": 0.4}, "C2": {"Vzz_1e21_V_per_m2": 3.79, "asymmetry": 0.38}, "P": {"Vzz_1e21_V_per_m2": -1.92, "asymmetry": 0.4}, "O1": {"Vzz_1e21_V_per_m2": 7.77, "asymmetry": 0.11, "isotope": "17O", "quadrupole_coupling_size_MHz": 4.81, "highest_NQR_line_MHz": 1.44}, "O2": {"Vzz_1e21_V_per_m2": 8.3, "asymmetry": 0.2, "isotope": "17O", "quadrupole_coupling_size_MHz": 5.14, "highest_NQR_line_MHz": 1.53}, "O3": {"Vzz_1e21_V_per_m2": 7.67, "asymmetry": 0.24, "isotope": "17O", "quadrupole_coupling_size_MHz": 4.75, "highest_NQR_line_MHz": 1.41}, "F1": {"Vzz_1e21_V_per_m2": 3.84, "asymmetry": 0.86}, "F2": {"Vzz_1e21_V_per_m2": 5.11, "asymmetry": 0.16}, "F3": {"Vzz_1e21_V_per_m2": 4.39, "asymmetry": 0.39}}}, "ground_state": {"method": "r²SCAN+rVV10", "program": "dft", "energy_above_hull_meV_per_atom": 68, "magnetic_order": "ferromagnetic", "kind_of_order_is_decided_in_this_method": false}, "notes_on_the_results": {"notes": ["In 10²¹ V/m², Vzz comes out as +23.3 (asymmetry 0.68) at U. That isn't given as a value, since the f shell may be partly filled, and this calculation can't be relied on for which of its orbitals are filled.", "By Löwdin's projections, N's p orbital along the axis of Vzz holds 1.42 electrons, and the two across it 1.27 each on average. These counts move charge from anions to cations, so they compare only between sites with like neighbours, and to about 0.03 electron. In our tests an imbalance of under 0.2 electron followed the gradient poorly.", "Where the asymmetry is near 1, Vzz's sign and axis say little.", "The remaining notes are on the crystal's structure and ground state.", "The magnetic order is undecided, since the lowest states are too close to rank with confidence.", "The gap depends on the order: in r²SCAN+rVV10 and on the same k-points, another state, with opposed spins and no net moment, has a gap that is 0.07 eV wider.", "The ground state's band edges weren't searched for again with spin–orbit coupling, so its gap with that may be too wide."]}, "run_times": {"this_property": ["r²SCAN+rVV10 single point with electric field gradients (72 atoms, 64 k-points, spin-polarised): 4.5 min on 16 vCPUs (AMD EPYC).", "r²SCAN+rVV10 single point (72 atoms, 64 k-points, spin-polarised): 5.7 min on 16 vCPUs (AMD EPYC).", "Together these used 2.7 vCPU-hours."]}}